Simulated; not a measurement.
{"formula": "LuH2", "space_group": "Fm-3m", "property": "relaxed structure and ground state", "method": {"name": "vdW-DF3-opt2", "program": "VASP 6.6.1", "in_general": "The crystal is relaxed with density functional theory in VASP, a plane-wave PAW code, using vdW-DF3-opt2, a nonlocal van der Waals functional, with spin. DFT starts from a learned potential's guess (PET-MAD or PET-OMat) where that lies near the starting structure, and from the starting structure too where the guess goes far. A few collinear magnetic orders are tried wherever a moment survives, and the relaxation keeps the starting symmetry unless such an order lowers it. All this is at 0 K, for perfectly ordered crystals, without zero-point energy, spin–orbit coupling or a Hubbard U. VASP gives the energies, forces and stresses, and our own optimiser moves the atoms and the cell, with the stress corrected for the finite cutoff."}, "values": {"volume_Å3_per_atom": 10.34, "density_g_per_cm3": 9.47, "formation_energy_eV_per_atom": -0.723, "band_gap_eV": 0.0, "magnetic_order": "none"}, "structure": {"cell": {"a": 4.988}, "sites": [["Lu", "4a", 0, 0, 0], ["H", "8c", 0.25, 0.25, 0.25]], "relaxed_in": "vdW-DF3-opt2", "starting_structure": "a measured one from the Crystallography Open Database", "before_relaxation": {"space_group": "Fm-3m", "cell": {"a": 5.033}, "sites": [["Lu", "4a", 0, 0, 0], ["H", "8c", 0.25, 0.25, 0.25]]}}, "measured": ["Measured at an unlisted temperature: a = 5.033 Å (Wyckoff, Crystal Structures, volume 1, 1963; COD 9009021). The relaxed volume is 2.7% smaller."], "notes_on_the_results": {"notes": ["Relaxed LuH₂: space group Fm-3m, 3 atoms in the primitive cell, 10.34 Å³ per atom, 9.47 g/cm³", "Neighbours: Lu has 8 H at 2.16 Å and 12 Lu at 3.53 Å [LuH₈ cube]. H has 4 Lu at 2.16 Å.", "Formation energy: −0.723 eV per atom, from hcp Lu (space group P6_3/mmc) and H₂ molecules.", "Magnetism: no moments. No lower state came from starting with parallel spins.", "Band gap (vdW-DF3-opt2): none, so it is a metal. The density of states at the Fermi level, averaged over about 0.1 eV, is 0.20 per eV per atom."]}, "run_times": {"this_calculation": ["VASP, vdW-DF3-opt2 single point, 3 runs (3 atoms, light settings): from 14 s (5×5×5 k-mesh, spin-polarised) to 39 s (9×9×9 k-mesh) on 16 vCPUs (AMD EPYC), summing to 79 s.", "The learned potential PET-OMat, finite-difference Hessian to precondition DFT's relaxation, 2 runs (3 atoms): 7 to 8 s each on 4 vCPUs (Intel Xeon).", "VASP, vdW-DF3-opt2 relaxation, 2 runs (3 atoms, 3 steps): 30 s (9×9×9 k-mesh) and 61 s (15×15×15 k-mesh) on 16 vCPUs (AMD EPYC).", "VASP, vdW-DF3-opt2 single point with band energies (3 atoms, 11×11×11 k-mesh, bands at 132 k-points): 26 s on 16 vCPUs (AMD EPYC).", "Together these used 53 vCPU-minutes."]}}